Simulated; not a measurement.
{"formula": "ZrW2O8", "space_group": "P2_13", "property": "the elastic constants, and the bulk, shear and Young's moduli, in a hybrid", "method": {"name": "small strains in a hybrid, starting from the crystal as relaxed in HSEsol", "program": "dft", "run_in": "HSEsol", "as_run": ["There are no elastic constants in HSEsol. A strained cell's energy doesn't fit a stress that is linear in the strain, as happens near an instability. That was in r²SCAN at the hybrid's lattice, where the cells are first relaxed, so none was run in the hybrid."], "in_general": "The crystal is strained slightly along each independent direction, in the hybrid that relaxed it and its own magnetic order. Each cell's atoms are relaxed on a coarse k-mesh, and r²SCAN's change of stress on a fine one corrects for that, except in a magnetic or correlated insulator, or where a strain nearly closes r²SCAN's gap. The moduli are Hill's means at 0 K. The DFT code relaxes the crystal and each strained cell's atoms, and gives the stresses. Our own scripts combine them and fit the constants."}, "structure": {"cell": {"a": 9.143}, "sites": [["Zr", "4a", 0.2517, 0.2517, 0.2517], ["W", "4a", 0.5928, 0.5928, 0.5928], ["W", "4a", 0.8488, 0.8488, 0.8488], ["O", "4a", 0.4855, 0.4855, 0.4855], ["O", "4a", 0.7399, 0.7399, 0.7399], ["O", "12b", 0.035, 0.8053, 0.8161], ["O", "12b", 0.0442, 0.3039, 0.1897]], "relaxed_in": "HSEsol", "starting_structure": "a measured one from the Crystallography Open Database"}, "values": {"bulk_modulus_in_GPa": null, "shear_modulus_in_GPa": null, "Young's_modulus_in_GPa": null}, "notes_on_the_results": {"notes": ["There are no elastic constants in HSEsol. A strained cell's energy doesn't fit a stress that is linear in the strain, as happens near an instability. That was in r²SCAN at the hybrid's lattice, where the cells are first relaxed, so none was run in the hybrid."]}, "run_times": {"this_calculation": ["r²SCAN relaxation in a fixed cell for the elastic constants, 3 runs (44 atoms, 32 k-points): from 65 s (7 steps) to 1.8 min (9 steps) on 16 vCPUs, summing to 4.3 min."]}}